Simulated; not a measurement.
{"formula": "Rb2TiSe3", "space_group": "Cmcm", "property": "effective masses", "method": {"name": "r²SCAN+rVV10 without spin–orbit coupling or phonons, as the bare bands' conductivity masses, averaged over each edge's carriers at 300 K", "program": "The DFT code and BoltzTraP2 26.3.1", "known_error": "In our tests against HSE06 with spin–orbit coupling, r²SCAN's mean masses were 8% off for the electrons of 12 semiconductors and 13% off for the holes of nine, which were mostly too light."}, "notes": ["A carrier's mass is the harmonic mean over directions.", "The distance to the next band is the least at one k-point, among the states within 0.1 eV of the edge.", "Coordinates of k are in the reciprocal axes of the conventional cell."], "caution": "The crystal's structure or ground state is in some doubt; see the notes after the results.", "structure": {"cell": {"a": 12.277, "b": 9.053, "c": 6.788}, "sites": [["Rb", "8g", 0.1535, 0.1671, 0.25], ["Ti", "4c", 0, 0.5827, 0.25], ["Se", "4c", 0, 0.8419, 0.25], ["Se", "8e", 0.3608, 0, 0]], "relaxed_in": "r²SCAN+rVV10", "starting_structure": "a calculated one from the Alexandria database"}, "values": {"electron_mass_mₑ": 0.96, "electron_masses_by_direction_mₑ": {"along c": 0.33, "along a": 15, "along b": 25}, "electron_density_of_states_mass_mₑ": 2.8, "effective_density_of_conduction_states_at_300_K_per_cm3": 1.2e+20, "conduction_bottom_at": "zone-boundary point k = (1, 0, 0)", "distance_to_the_next_conduction_band_eV": 0.63, "hole_mass_mₑ": 0.58, "hole_masses_by_direction_mₑ": {"along c": 0.21, "along b": 2.5, "along a": 30}, "hole_density_of_states_mass_mₑ": 1.8, "effective_density_of_valence_states_at_300_K_per_cm3": 6.2e+19, "valence_top_at": "zone-boundary point k = (1, 0, 0)", "distance_to_the_next_valence_band_eV": 0.03}, "ground_state": {"method": "r²SCAN+rVV10", "program": "dft", "energy_above_hull_meV_per_atom": 0, "magnetic_order": "none"}, "notes_on_the_results": {"notes": ["The remaining notes are on the crystal's structure and ground state.", "The crystal's relaxation began in space group C2/c with 12 atoms in the primitive cell, and ended within 0.03 Å of the higher symmetry of space group Cmcm.", "At its size, the gap in r²SCAN+rVV10 is typically 20 to 40% too narrow, by our tests, and can be under half the real one."]}, "run_times": {"this_property": ["r²SCAN+rVV10 single point with band energies, 6 runs (12 atoms, 30 k-points): from 5 s (bands at 43 k-points) to 36 s (bands at 258 k-points) on 16 vCPUs, summing to 1.7 min.", "BoltzTraP2, band interpolation and Boltzmann transport (12 atoms, 4 bands, 631 irreducible k-points): 19 s on 4 vCPUs (AMD EPYC).", "Together these used 29 vCPU-minutes."]}}